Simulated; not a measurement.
{"formula": "Cr3TaS8", "space_group": "R-3m", "property": "relaxed structure and formation energy", "method": {"name": "r²SCAN", "program": "dft", "known_error": "On magnetic metals in our tests, it missed measured formation enthalpies by 0.08 eV per atom and volumes by 2% on average. Its competing phases and elements may have used any of our builds. Put on one zero, their energies agreed within 0.13 meV per atom in nine of ten, but about one magnetic run in fifty ended in another state."}, "notes": ["A learned potential took the relaxation's first steps, and DFT finished it. No distortion of lower symmetry was looked for, except any that an order of spins or orbitals brings, so the crystal may be unstable against one.", "The values with spin–orbit coupling rest on a further run, with no atom moved and the spins started along c. All the others leave it out.", "The hull is built from a list of measured and predicted phases of these elements, in the same method. Most of those were relaxed by a learned potential and then loosely by DFT, which in a few left the potential's cell as it was.", "In our tests the cohesive energies of 22 transition metals missed by 0.4 eV per atom on average, and a compound carries its elements' errors in proportion.", "The states at the Fermi level are averaged over about 0.1 eV.", "A label such as S1 counts that element's sites, in the structure's order.", "The formation energy is relative to antiferromagnetic bcc Cr, bcc Ta and orthorhombic S₈.", "Our list of phases has no other structure of this formula, so none was compared.", "The relaxed crystal is itself among the listed phases, one from the Materials Project.", "Without a U, r²SCAN can turn an insulating sulfide or selenide with moments into a metal, as r²SCAN did GaV₄S₈ in our tests, though most such metals had no gap in HSE06 either.", "r²SCAN can give a metal moments that are too large, or that the real one lacks, and can choose the wrong order."], "values": {"formation_energy_eV_per_atom": -0.888, "energy_above_hull_meV_per_atom": 87, "cohesive_energy_eV_per_atom": 4.39, "band_gap_eV": 0.0, "states_at_fermi_level_per_eV_per_atom": 0.53, "unenhanced_sommerfeld_coefficient_mJ_per_K2_per_mol_of_atoms": 1.25, "density_g_per_cm3": 4.34, "volume_Å3_per_atom": 18.93, "magnetic_order": "ferromagnetic", "kind_of_order_is_decided_in_this_method": true, "net_moment_μB_per_formula_unit": 7.09, "formation_energy_with_spin_orbit_eV_per_atom": -0.888, "band_gap_with_spin_orbit_eV": 0.0, "states_at_fermi_level_with_spin_orbit_per_eV_per_atom": 0.54, "dimensions_of_bonding": 3, "is_polar": false, "nearest_neighbours_Å": {"Cr–S": 2.37, "Ta–S": 2.44}, "neighbours": {"Cr": "6 S (2 at 2.37 and 4 at 2.39 Å) [CrS₆ octahedron, angles 87 to 93°]", "Ta": "6 S at 2.44 Å [TaS₆ octahedron]", "S1": "3 Cr at 2.37 Å", "S2": "2 Cr at 2.39 Å and 1 Ta at 2.44 Å"}, "shortest_distances_of_other_pairs_Å": {"Cr–Ta": 3.39, "Cr–Cr": 3.46}, "lowest_mixture_of_other_formulas": [{"formula": "CrTaS4", "space_group": "C2", "share_of_atoms": 0.5, "formation_energy_eV_per_atom": -1.081, "structure_is_by_analogy": true}, {"formula": "Cr2S3", "space_group": "R-3", "share_of_atoms": 0.417, "formation_energy_eV_per_atom": -1.044, "structure_is_from": "the Materials Project"}, {"formula": "S", "share_of_atoms": 0.083}], "energy_above_that_mixture_meV_per_atom": 87}, "structure": {"cell": {"a": 6.918, "c": 16.445}, "sites": [["Cr", "9d", 0.5, 0, 0.5], ["Ta", "3a", 0, 0, 0], ["S", "6c", 0, 0, 0.2448], ["S", "18h", 0.1679, 0.8321, 0.5807]], "relaxed_in": "r²SCAN", "before_relaxation": {"source": "a calculated one from the Materials Project", "space_group": "R-3m", "cell": {"a": 6.915, "c": 16.433}, "sites": [["Cr", "9d", 0.5, 0, 0.5], ["Ta", "3a", 0, 0, 0], ["S", "6c", 0, 0, 0.2444], ["S", "18h", 0.1665, 0.8335, 0.5802]]}}, "notes_on_the_results": {"notes": ["Through its 6 S, Cr shares edges with 4 Cr and 2 Ta. Through its 6 S, Ta shares edges with 6 Cr."]}, "run_times": {"relaxation_and_ground_state": ["r²SCAN single point, 5 runs (12 atoms): from 8 s (50 k-points, spin-polarised) to 28 s (6×6×6 k-mesh, spin-polarised, light settings) on 4 vCPUs (AMD EPYC), summing to 93 s.", "r²SCAN single point, 11 runs (spin-polarised): from 11 s (12 atoms, 175 k-points, light settings) to 58 s (48 atoms, 121 k-points) on 16 vCPUs (AMD EPYC), summing to 4.9 min.", "r²SCAN relaxation, 3 runs (spin-polarised): from 18 s (12 atoms, 6×6×6 k-mesh, 6 steps) to 3.5 min (48 atoms, 121 k-points, 10 steps) on 16 vCPUs (AMD EPYC), summing to 4.5 min.", "r²SCAN single point with band energies (12 atoms, 484 k-points, bands at 111 k-points, spin-polarised): 22 s on 16 vCPUs (AMD EPYC).", "r²SCAN single point with density of states (12 atoms, 108 k-points, 864-point k-mesh for the density of states, spin-polarised): 19 s on 16 vCPUs (AMD EPYC).", "r²SCAN+SOC single point with density of states (12 atoms, 108 k-points, 864-point k-mesh for the density of states): 2.7 min on 16 vCPUs (AMD EPYC).", "Together these used 3.5 vCPU-hours."]}}